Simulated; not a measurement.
{"formula": "BaRuO5", "space_group": "R-3c", "property": "spin–orbit splittings at the band edges", "method": {"name": "r²SCAN with spin–orbit coupling", "program": "dft", "known_error": "In our tests on 11 semiconductors with no atom heavier than tellurium, r²SCAN's split-off energies were typically 5% under the measured ones (in Carrier and Wei, arXiv:cond-mat/0403409), while its gaps are usually too narrow, and its spin splittings have had only one test against measurement (Sakano et al., arXiv:1205.3005)."}, "notes": ["The bands, and so the gap, were made self-consistent with spin–orbit coupling, with no atom moved.", "The crystal has an inversion, which with time reversal keeps every level twofold, so no band's spins are split.", "Coordinates of k are in the reciprocal axes of the conventional cell.", "The remaining notes are on the crystal's structure and ground state.", "The gap in r²SCAN is typically 20 to 30% too narrow, by our tests."], "values": {"r²SCAN_gap_without_the_coupling_eV": 1.2, "r²SCAN_gap_with_the_coupling_eV": 1.18, "valence_top_at": "near k = (0.33, 0.33, 0)", "conduction_bottom_at": "Γ", "valence_spin_splitting_meV": 0, "valence_spin_splitting_coefficient_α_eV_Å": 0, "conduction_spin_splitting_meV": 0, "conduction_spin_splitting_coefficient_α_eV_Å": 0}, "structure": {"cell": {"a": 9.617, "c": 26.03}, "sites": [["Ba", "6b", 0, 0, 0], ["Ba", "12c", 0, 0, 0.1633], ["Ru", "18e", 0.355, 0, 0.25], ["O", "18e", 0.1723, 0, 0.25], ["O", "36f", 0.0036, 0.4444, 0.3092], ["O", "36f", 0.0843, 0.2016, 0.9173]], "relaxed_in": "r²SCAN", "starting_structure": "a calculated one from the Materials Project"}, "ground_state": {"method": "r²SCAN", "program": "dft", "energy_above_hull_meV_per_atom": 126, "magnetic_order": "none"}, "notes_on_the_results": {"notes": ["Without the coupling, neither edge is a threefold level that lies clear of the other bands, so no split-off energy is given."]}, "run_times": {"this_property": ["r²SCAN+SOC single point with band energies (42 atoms, 16 k-points, with a search for the band edges over many further k-points): 37 s on 16 vCPUs (AMD EPYC)."]}}